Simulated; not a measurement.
{"formula": "LaBi5O9", "space_group": "Cm", "property": "Seebeck coefficient against doping and temperature", "of": {"carriers": "holes"}, "method": {"name": "Boltzmann equation at a constant relaxation time, on HSE06's bands with spin–orbit coupling, as our own script fitted them to its levels and r²SCAN's", "program": "The DFT code and BoltzTraP2 26.3.1", "known_error": "In our only tests with gaps over 1 eV in r²SCAN, on three oxides and TiCoSb, whose gaps reach 2.2 eV, it fell short of all 14 measured coefficients, typically by a third. Our checks add no k-points between the lines that a note describes, so a value can occasionally be off by several times what they show, above all where many bands cross near an edge, as in a supercell."}, "notes": ["Each mass is that of one parabolic band with as many holes and the same conductivity or Seebeck coefficient.", "While one sign of carrier conducts, the coefficient depends on how the relaxation time changes with energy, and not on its length. The second set of values has scattering in proportion to the density of states, which in doped crystals missed measurements by more, nearly always falling short, and sometimes had the wrong sign.", "The highest power factor is sought among the dopings of 10¹⁷ to 10²¹ per cm³ that give the coefficient the carriers' own sign, and leave the Fermi level within 0.5 eV of the gap.", "Doping only moves the Fermi level in the static crystal's bands, which is crude at 10²¹ per cm³. Phonon drag and polarons are left out, and whether the crystal can be so doped or so heated isn't calculated.", "The remaining notes are on the crystal's structure and ground state.", "The gap in r²SCAN+rVV10 is typically 20 to 30% too narrow, by our tests."], "caution": "Some of these results are doubtful; see the notes after them.", "values": {"net_doping_per_cm3": [1e+18, 1e+19, 1e+20, 1e+21], "seebeck_coefficient_microvolt_per_K": {"300 K": [699, 500, 300, 86], "600 K": [727, 528, 329, 119], "900 K": [747, 548, 349, 144]}, "seebeck_coefficient_with_scattering_by_density_of_states_microvolt_per_K": {"300 K": [734, 536, 335, 113], "600 K": [746, 547, 347, 127], "900 K": [750, 552, 352, 138]}, "seebeck_coefficient_by_axis_microvolt_per_K": {"best conducting": {"300 K": [699, 500, 300, 85], "600 K": [722, 524, 324, 110], "900 K": [734, 536, 336, 126]}, "second": {"300 K": [null, null, null, null], "600 K": [872, 674, 476, 283], "900 K": [911, 713, 514, 303]}, "third": {"300 K": [null, null, null, null], "600 K": [null, null, null, null], "900 K": [null, null, null, null]}}, "conductivity_over_relaxation_time_1e18_per_ohm_m_s": {"300 K": [0.0083, 0.083, 0.83, 7.9], "600 K": [0.0076, 0.076, 0.76, 7.1], "900 K": [0.0067, 0.067, 0.67, 6.1]}, "conductivity_over_relaxation_time_by_axis_1e18_per_ohm_m_s": {"best conducting": {"300 K": [0.024, 0.24, 2.4, 23], "600 K": [0.022, 0.22, 2.2, 20], "900 K": [0.019, 0.19, 1.9, 16]}, "second": {"300 K": [null, null, null, null], "600 K": [0.0007, 0.007, 0.072, 1.0], "900 K": [0.0013, 0.013, 0.14, 1.8]}, "third": {"300 K": [null, null, null, null], "600 K": [null, null, null, null], "900 K": [null, null, null, null]}}, "fermi_level_below_the_valence_band_top_eV": {"300 K": [-0.17, -0.11, -0.04, 0.05], "600 K": [-0.36, -0.24, -0.12, 0.04], "900 K": [-0.56, -0.38, -0.2, 0.01]}, "conductivity_mass_in_electron_masses": {"300 K": [3.4, 3.4, 3.4, 3.6], "600 K": [3.7, 3.7, 3.7, 4.0], "900 K": [4.2, 4.2, 4.2, 4.6]}, "seebeck_mass_in_electron_masses": {"300 K": [4.9, 4.9, 4.7, 3.0], "600 K": [3.1, 3.0, 3.0, 2.2], "900 K": [2.4, 2.4, 2.3, 1.9]}, "highest_power_factor_over_relaxation_time_1e10_W_per_m_K2_s": {"300 K": 10, "600 K": 13, "900 K": 14}, "doping_at_that_power_factor_per_cm3": {"300 K": 4e+20, "600 K": 5e+20, "900 K": 6e+20}, "seebeck_coefficient_at_that_power_factor_microvolt_per_K": {"300 K": 186, "600 K": 192, "900 K": 193}, "gap_of_these_bands_eV": 2.06}, "structure": {"cell": {"a": 18.381, "b": 3.945, "c": 6.868, "beta": 98.83}, "sites": [["La", "2a", 0, 0, 0], ["Bi", "2a", 0.1603, 0, 0.4191], ["Bi", "2a", 0.3268, 0, 0.0875], ["Bi", "2a", 0.494, 0, 0.5027], ["Bi", "2a", 0.6639, 0, 0.8799], ["Bi", "2a", 0.8231, 0, 0.6035], ["O", "2a", 0.0418, 0, 0.3732], ["O", "2a", 0.133, 0, 0.0575], ["O", "2a", 0.2248, 0, 0.7384], ["O", "2a", 0.3374, 0, 0.4284], ["O", "2a", 0.4417, 0, 0.1295], ["O", "2a", 0.5451, 0, 0.8274], ["O", "2a", 0.6304, 0, 0.541], ["O", "2a", 0.8439, 0, 0.9406], ["O", "2a", 0.9374, 0, 0.6509]], "relaxed_in": "r²SCAN+rVV10", "starting_structure": "a calculated one from the Alexandria database"}, "ground_state": {"method": "r²SCAN+rVV10", "program": "dft", "energy_above_hull_meV_per_atom": 76, "magnetic_order": "none"}, "notes_on_the_results": {"notes": ["The bands are r²SCAN's, corrected by a fit to HSE06's own levels at 39 k-points. Near the edges the fit misses a point that is left out of it by about 2 meV, on average.", "The bands have a gap of 2.06 eV, against a gap of 1.51 eV in r²SCAN with spin–orbit coupling. HSE06 places f bands only roughly, so these results would be unreliable if the narrow f bands of La lay near a band edge, which this calculation doesn't tell.", "Within 0.3 eV of their top, the valence bands have maxima at the zone-boundary point k = (0.5, 0.5, 0) (one valley) and at Γ (one valley, 0.23 eV lower). Here k is in the reciprocal axes of the conventional cell. Valleys with a barrier of under 15 meV between them count as one. Where two bands cross, the interpolation can make the crossing look like a valley.", "The sums count the calculated bands' states within 1.2 eV of the band edges, with BoltzTraP2's limit on the Fermi function's argument (fd._FD_XMAX) set to 60. For the second set, our script finds the mean squared velocity at each energy in bins of 0.005 meV, on up to eight randomly shifted k-meshes.", "BoltzTraP2 interpolated the bands from 874 k-points that symmetry leaves distinct, and misses further points near the edges by about 1 meV. The crystal's lattice planes lie up to 9.1 Å apart, so each k-point near a band edge was put on a line of 16 across the zone, at right angles to those planes. As a check, the sums were repeated with lines of half as many, and with a Fourier series that is smoother from one line to the next, each time with other random shifts. That changes the given tables of Seebeck coefficients and conductivities by 1% or less, with a coefficient's size taken as at least 86 μV/K and at most 500. The values along an axis are null wherever it conducts under 2% as well as the best, since the fit's errors of a few meV can exceed the bands' own dispersion along it.", "The values without an axis are for grains of all orientations side by side. In so low a symmetry the axes are the conductivity's principal ones, which are found anew at each doping and temperature. It can conduct under 5% as well along the second and along the third as it does at best, so the coefficient there is of little use."]}, "run_times": {"this_property": ["r²SCAN single point (15 atoms, 36 k-points): 14 s on 4 vCPUs (AMD EPYC).", "r²SCAN single point (15 atoms, 160 k-points): 12 s on 16 vCPUs (AMD EPYC).", "r²SCAN single point with band energies (15 atoms, 36 k-points, bands at 98 k-points): 14 s on 16 vCPUs (AMD EPYC).", "r²SCAN single point with band energies (15 atoms, 36 k-points, bands at 25 k-points): 20 s on 4 vCPUs (AMD EPYC).", "r²SCAN+SOC single point with band energies, 5 runs (15 atoms, 36 k-points): from 19 s (bands at 9 k-points) to 41 s (bands at 68 k-points) on 16 vCPUs (AMD EPYC), summing to 2.6 min.", "Gaussian-process model of a hybrid's correction to the bands, 3 runs: 1 to 2 s each on 4 vCPUs (AMD EPYC), summing to 5 s.", "HSE06+SOC single point with band energies, 3 runs (15 atoms, 25 k-points, light settings): from 3.4 min to 3.7 min (both of those: bands at 9 k-points) on 16 vCPUs (AMD EPYC), summing to 11 min.", "r²SCAN+SOC single point with band energies, 7 runs (15 atoms, 36 k-points): from 1.9 min (bands at 103 k-points) to 3.4 min (bands at 102 k-points) on 16 vCPUs (Intel Xeon), summing to 17 min.", "BoltzTraP2, band interpolation and Boltzmann transport, 3 runs (15 atoms, 14 bands): from 23 s (445 irreducible k-points) to 29 s (874 irreducible k-points) on 4 vCPUs (AMD EPYC), summing to 79 s.", "BoltzTraP2, band interpolation and search for valleys (15 atoms, 14 bands, 161 irreducible k-points): 4 s on 4 vCPUs (AMD EPYC).", "Together these used 8.4 vCPU-hours."]}}